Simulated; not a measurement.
{"formula": "Mn5As4", "space_group": "Cmc2_1", "property": "plasma frequency and Fermi velocity", "method": {"name": "r²SCAN", "program": "The DFT code and BoltzTraP2 26.3.1", "known_error": "In our tests on 28 metals, its plasma frequencies missed the measured ones by 13% in the median and were mostly too high, most of all in the magnets Fe and FeSn, at 1.7 and 2.6 times the measured."}, "notes": ["BoltzTraP2 interpolated the bands from 332 irreducible k-points. The sums over the Fermi surface are at 300 K, without spin–orbit coupling. The plasma frequency is Drude's, unscreened. All electrons are taken to have one mean free path λ, which isn't calculated. Correlations that make electrons heavier are left out.", "These are the figures of the magnetic order that is given, and can change much with that order.", "The remaining notes are on the crystal's structure and ground state.", "r²SCAN can give a metal moments that are too large, or that the real one lacks, and can choose the wrong order.", "r²SCAN's large moments on Mn made several metals' volumes over 5% too large in our tests."], "caution": "The crystal's structure or ground state is in some doubt; see the notes after the results.", "values": {"plasma_frequency_eV": 2.35, "rms_fermi_velocity_1e5_m_per_s": 3.21, "resistivity_times_mean_free_path_1e-16_ohm_m2": 34.2, "lowest_plasma_frequency_eV": 1.72, "highest_plasma_frequency_eV": 3.02, "resistivity_times_mean_free_path_along_best_axis_1e-16_ohm_m2": 22.4, "resistivity_times_mean_free_path_along_worst_axis_1e-16_ohm_m2": 55.3, "spin_polarisation_of_current_percent": 33}, "structure": {"cell": {"a": 3.727, "b": 13.635, "c": 12.241}, "sites": [["Mn", "4a", 0, 0.0279, 0], ["Mn", "4a", 0, 0.1676, 0.4268], ["Mn", "4a", 0, 0.2299, 0.1235], ["Mn", "4a", 0, 0.3735, 0.2922], ["Mn", "4a", 0, 0.4327, 0.6808], ["As", "4a", 0, 0.0105, 0.2993], ["As", "4a", 0, 0.2652, 0.7797], ["As", "4a", 0, 0.3433, 0.5009], ["As", "4a", 0, 0.4078, 0.0646]], "relaxed_in": "r²SCAN", "starting_structure": "a calculated one from the Materials Project"}, "ground_state": {"method": "r²SCAN", "program": "dft", "energy_above_hull_meV_per_atom": 22, "magnetic_order": "ferrimagnetic"}, "notes_on_the_results": {"notes": ["The plasma frequency is 3.02 eV along a, 2.10 along b and 1.72 along c, with a root mean square of 2.35.", "The resistivity times λ is 22.4 × 10⁻¹⁶ Ω m² along a, 39.8 along b and 55.3 along c, with a harmonic mean of 34.2.", "The mean plasma frequency is 1.92 eV for the majority spin and 1.36 eV for the minority spin, which add in squares. In these sums the two spins have 0.18 and 0.18 states per eV and atom, with root-mean-square velocities of 3.70 and 2.63 × 10⁵ m/s. With one relaxation time, the current's spin polarisation is 33%, in favour of the majority spin.", "The remaining notes are on the crystal's structure and ground state.", "Learned potentials relaxed some other structures of this formula and put them higher, and DFT didn't calculate them, so one may still be lower."]}, "run_times": {"this_property": ["r²SCAN single point with band energies, 5 runs (18 atoms, 324 k-points, spin-polarised): from 78 s (bands at 54 k-points) to 4.3 min (bands at 320 k-points) on 16 vCPUs (AMD EPYC), summing to 14 min.", "BoltzTraP2, band interpolation and Boltzmann transport, 3 runs (18 atoms, 14 bands): from 4 s (54 irreducible k-points) to 5 s (332 irreducible k-points) on 4 vCPUs (AMD EPYC), summing to 13 s.", "Together these used 3.8 vCPU-hours."]}}